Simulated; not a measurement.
{"series": "The ions of CrCp₂₋ₙFₙ, in the gas", "what_changes": "the number of Cp ligands that F replaces, n", "about": "These values are gathered from the members' own records, and the series may have further members that aren't given here. A pair of members is compared in the methods that have both. The methods disagree on it if two put it in opposite orders, each by more than any stated margin, and it's otherwise too close to tell if one is within that margin. Signs are counted likewise. A percentage is null where the mean size is within the margin. Agreement between methods doesn't show that they're right.", "quantities": [{"quantity": "the vertical ionisation energy, in eV", "methods_and_checks": ["Single points in PySCF, in a triple-zeta basis with diffuse functions (quadruple zeta for CCSD(T)), on ωB97X-D3(BJ) structures, with a shared spin–orbit shift and, unless the value is vertical, zero-point energy. A member may never have been made. The check that follows covers only the members that are marked as within it. On 24 measured vertical ionisation energies of transition metals' compounds (d⁰ and d¹⁰ halides and oxides, metallocenes and two carbonyls), ωB97M-V is off by a mean of 0.22 eV (2.3%), which passes the limit of 5% that was set beforehand, as do its trends."], "members": [{"member": "CrCp2", "note": "It's within the check.", "ωB97M-V": 5.48, "PBE0-D3(BJ)": 5.36, "r²SCAN-D4": 5.48, "B2GP-PLYP-D3(BJ)": 5.41}, {"member": "CrCpF", "note": "In the reference determinant of B2GP-PLYP-D3(BJ), CrCpF⁺ at the neutral's structure is a mixture of spins (⟨S²⟩ is 4.11, against 3.75 for a pure quartet), which makes B2GP-PLYP-D3(BJ) less sure.", "ωB97M-V": 7.36, "PBE0-D3(BJ)": 7.23, "r²SCAN-D4": 6.96, "B2GP-PLYP-D3(BJ)": 7.3, "CCSD(T)": 7.25}, {"member": "CrF2", "ωB97M-V": 10.07, "PBE0-D3(BJ)": 10.09, "r²SCAN-D4": 9.91, "B2GP-PLYP-D3(BJ)": 10.13, "CCSD(T)": 10.16}], "agreement": {"margin": 0.05, "all methods": {"on_each_member's_sign": {"agree": 3, "disagree": 0}, "on_each_pair's_order": {"agree": 3, "disagree": 0}}, "PBE0-D3(BJ) against ωB97M-V": {"on_each_member's_sign": {"agree": 3, "disagree": 0}, "on_each_pair's_order": {"agree": 3, "disagree": 0}, "mean_difference": -0.0767, "mean_absolute_difference_as_percent_of_the_mean_size": 1.2, "mean_absolute_difference_in_changes_between_members_as_percent_of_their_mean_size": 3.3}, "r²SCAN-D4 against ωB97M-V": {"on_each_member's_sign": {"agree": 3, "disagree": 0}, "on_each_pair's_order": {"agree": 3, "disagree": 0}, "mean_difference": -0.187, "mean_absolute_difference_as_percent_of_the_mean_size": 2.4, "mean_absolute_difference_in_changes_between_members_as_percent_of_their_mean_size": 8.7}, "B2GP-PLYP-D3(BJ) against ωB97M-V": {"on_each_member's_sign": {"agree": 3, "disagree": 0}, "on_each_pair's_order": {"agree": 3, "disagree": 0}, "mean_difference": -0.0233, "mean_absolute_difference_as_percent_of_the_mean_size": 0.8, "mean_absolute_difference_in_changes_between_members_as_percent_of_their_mean_size": 2.8}, "CCSD(T) against ωB97M-V": {"on_each_member's_sign": {"agree": 2, "disagree": 0}, "on_each_pair's_order": {"agree": 1, "disagree": 0}, "mean_difference": -0.01, "mean_absolute_difference_as_percent_of_the_mean_size": 1.1, "mean_absolute_difference_in_changes_between_members_as_percent_of_their_mean_size": 7.4}}}, {"quantity": "the adiabatic ionisation energy, in eV", "methods_and_checks": ["Single points in PySCF, in a triple-zeta basis with diffuse functions (quadruple zeta for CCSD(T)), on ωB97X-D3(BJ) structures, with a shared spin–orbit shift and, unless the value is vertical, zero-point energy. A member may never have been made. Each ion has the lowest form that any start reached. Other isomers weren't searched for, and may lie lower. The check that follows covers only the members that are marked as within it. On 23 measured adiabatic ionisation energies of transition metals' compounds (small oxides, carbonyls, Cp compounds and three monofluorides), ωB97M-V is off by a mean of 0.22 eV (2.9%), which passes the limit of 5% that was set beforehand, as do its trends."], "members": [{"member": "CrCp2", "note": "It's within the check.", "ωB97M-V": 5.43, "PBE0-D3(BJ)": 5.31, "r²SCAN-D4": 5.43, "B2GP-PLYP-D3(BJ)": 5.36}, {"member": "CrCpF", "ωB97M-V": 7.11, "PBE0-D3(BJ)": 6.98, "r²SCAN-D4": 6.75, "B2GP-PLYP-D3(BJ)": 6.97, "CCSD(T)": 6.97}, {"member": "CrF2", "ωB97M-V": 9.74, "PBE0-D3(BJ)": 9.75, "r²SCAN-D4": 9.64, "B2GP-PLYP-D3(BJ)": 9.81, "CCSD(T)": 9.82}], "agreement": {"margin": 0.05, "all methods": {"on_each_member's_sign": {"agree": 3, "disagree": 0}, "on_each_pair's_order": {"agree": 3, "disagree": 0}}, "PBE0-D3(BJ) against ωB97M-V": {"on_each_member's_sign": {"agree": 3, "disagree": 0}, "on_each_pair's_order": {"agree": 3, "disagree": 0}, "mean_difference": -0.08, "mean_absolute_difference_as_percent_of_the_mean_size": 1.2, "mean_absolute_difference_in_changes_between_members_as_percent_of_their_mean_size": 3.2}, "r²SCAN-D4 against ωB97M-V": {"on_each_member's_sign": {"agree": 3, "disagree": 0}, "on_each_pair's_order": {"agree": 3, "disagree": 0}, "mean_difference": -0.153, "mean_absolute_difference_as_percent_of_the_mean_size": 2.1, "mean_absolute_difference_in_changes_between_members_as_percent_of_their_mean_size": 8.4}, "B2GP-PLYP-D3(BJ) against ωB97M-V": {"on_each_member's_sign": {"agree": 3, "disagree": 0}, "on_each_pair's_order": {"agree": 3, "disagree": 0}, "mean_difference": -0.0467, "mean_absolute_difference_as_percent_of_the_mean_size": 1.3, "mean_absolute_difference_in_changes_between_members_as_percent_of_their_mean_size": 4.9}, "CCSD(T) against ωB97M-V": {"on_each_member's_sign": {"agree": 2, "disagree": 0}, "on_each_pair's_order": {"agree": 1, "disagree": 0}, "mean_difference": -0.03, "mean_absolute_difference_as_percent_of_the_mean_size": 1.3, "mean_absolute_difference_in_changes_between_members_as_percent_of_their_mean_size": 8.4}}}, {"quantity": "the adiabatic electron affinity, in eV", "methods_and_checks": ["Single points in PySCF, in a triple-zeta basis with diffuse functions (quadruple zeta for CCSD(T)), on ωB97X-D3(BJ) structures, with a shared spin–orbit shift and, unless the value is vertical, zero-point energy. A member may never have been made. Each ion has the lowest form that any start reached. Other isomers weren't searched for, and may lie lower. The check that follows covers only the members that are marked as within it. On 36 measured adiabatic electron affinities of transition metals' compounds (mostly oxides and carbonyls, with only two halides), ωB97M-V is off by a mean of 0.20 eV (9.8%), which passes the limit of 12% that was set beforehand, as do its trends."], "members": [{"member": "CrCp2", "note": "The lowest form found of CrCp2⁻ doesn't hold its electron in ωB97M-V."}, {"member": "CrCpF", "ωB97M-V": 0.81, "PBE0-D3(BJ)": 0.9, "r²SCAN-D4": 0.98, "B2GP-PLYP-D3(BJ)": 0.9, "CCSD(T)": 0.85}, {"member": "CrF2", "ωB97M-V": 1.53, "PBE0-D3(BJ)": 1.65, "r²SCAN-D4": 1.6, "B2GP-PLYP-D3(BJ)": 1.62, "CCSD(T)": 1.58}], "agreement": {"margin": 0.05, "all methods": {"on_each_member's_sign": {"agree": 2, "disagree": 0}, "on_each_pair's_order": {"agree": 1, "disagree": 0}}, "PBE0-D3(BJ) against ωB97M-V": {"on_each_member's_sign": {"agree": 2, "disagree": 0}, "on_each_pair's_order": {"agree": 1, "disagree": 0}, "mean_difference": 0.105, "mean_absolute_difference_as_percent_of_the_mean_size": 9.0, "mean_absolute_difference_in_changes_between_members_as_percent_of_their_mean_size": 4.2}, "r²SCAN-D4 against ωB97M-V": {"on_each_member's_sign": {"agree": 2, "disagree": 0}, "on_each_pair's_order": {"agree": 1, "disagree": 0}, "mean_difference": 0.12, "mean_absolute_difference_as_percent_of_the_mean_size": 10.3, "mean_absolute_difference_in_changes_between_members_as_percent_of_their_mean_size": 13.9}, "B2GP-PLYP-D3(BJ) against ωB97M-V": {"on_each_member's_sign": {"agree": 2, "disagree": 0}, "on_each_pair's_order": {"agree": 1, "disagree": 0}, "mean_difference": 0.09, "mean_absolute_difference_as_percent_of_the_mean_size": 7.7, "mean_absolute_difference_in_changes_between_members_as_percent_of_their_mean_size": 0.0}, "CCSD(T) against ωB97M-V": {"on_each_member's_sign": {"agree": 2, "disagree": 0}, "on_each_pair's_order": {"agree": 1, "disagree": 0}, "mean_difference": 0.045, "mean_absolute_difference_as_percent_of_the_mean_size": 3.8, "mean_absolute_difference_in_changes_between_members_as_percent_of_their_mean_size": 1.4}}}, {"quantity": "the peak of the total cross section for ionisation by electrons, in Å²", "methods_and_checks": ["The binary-encounter-Bethe (BEB) model, on PySCF's Hartree–Fock orbitals with its threshold moved to DFT's ionisation energy, or on G₀W₀'s levels from ωB97X-D3(BJ). Both have core potentials beyond Ne. On 1 measured peak cross section of a transition metal's compound, BEB on Hartree–Fock's levels is off by 0.30 Å² (2.0%), but that is too few to judge."], "members": [{"member": "CrCp2", "BEB on Hartree–Fock's levels": 25.0, "BEB on G₀W₀'s levels": 29.5}, {"member": "CrCpF", "BEB on Hartree–Fock's levels": 14.3, "BEB on G₀W₀'s levels": 16.6}, {"member": "CrF2", "BEB on Hartree–Fock's levels": 5.16, "BEB on G₀W₀'s levels": 6.32}], "agreement": {"BEB on G₀W₀'s levels against BEB on Hartree–Fock's levels": {"on_each_member's_sign": {"agree": 3, "disagree": 0}, "on_each_pair's_order": {"agree": 3, "disagree": 0}, "mean_difference": 2.65, "mean_absolute_difference_as_percent_of_the_mean_size": 17.9, "mean_absolute_difference_in_changes_between_members_as_percent_of_their_mean_size": 16.8}}}, {"quantity": "the mean static electronic polarisability, in Å³", "methods_and_checks": ["ωB97M-V without its VV10 term, in PySCF, with all electrons in x2c-TZVPPall and diffuse functions. The polarisability is the electronic part alone, from the dipole in small static fields. The check that follows covers only the members that are marked as within it. On 16 measured polarisabilities (of hydrides, halides, three metallocenes and OsO4), ωB97M-V is off by a mean of 0.31 Å³ (3.6%), which passes the limit of 6% that was set beforehand, as do its trends."], "members": [{"member": "CrCp2", "ωB97M-V": 18.9}, {"member": "CrCpF", "ωB97M-V": 11.6}, {"member": "CrF2", "ωB97M-V": 4.49}]}]}